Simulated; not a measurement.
{"formula": "La2SnO5", "space_group": "Pnma", "property": "relaxed structure and formation energy", "method": {"name": "r²SCAN", "program": "dft", "known_error": "On oxides and halides in our tests, it missed measured formation enthalpies by 0.07 eV per atom and volumes by 1% on average. Its competing phases and elements may have used any of our builds. Put on one zero, their energies agreed within 0.13 meV per atom in nine of ten, but about one magnetic run in fifty ended in another state."}, "notes": ["A learned potential took the relaxation's first steps, and DFT finished it. No distortion of lower symmetry was looked for, except any that an order of spins or orbitals brings, so the crystal may be unstable against one.", "The values with spin–orbit coupling rest on a further run, with no atom moved. All the others leave it out.", "The hull is built from a list of measured and predicted phases of these elements, in the same method. Most of those were relaxed by a learned potential and then loosely by DFT, which in a few left the potential's cell as it was.", "A label such as La1 counts that element's sites, in the structure's order.", "The formation energy is relative to double hcp La, grey Sn and O₂ molecules.", "Our list of phases has no other structure of this formula, so none was compared.", "The gap in r²SCAN is typically 20 to 30% too narrow, by our tests."], "structure": {"cell": {"a": 7.729, "b": 3.896, "c": 16.436}, "sites": [["La", "4c", 0.1204, 0.25, 0.0824], ["La", "4c", 0.1321, 0.25, 0.7445], ["Sn", "4c", 0.1185, 0.25, 0.4286], ["O", "4c", 0.2828, 0.25, 0.3295], ["O", "4c", 0.3448, 0.25, 0.4959], ["O", "4c", 0.3914, 0.25, 0.6719], ["O", "4c", 0.4137, 0.25, 0.9662], ["O", "4c", 0.4122, 0.25, 0.15]], "relaxed_in": "r²SCAN", "before_relaxation": {"source": "a calculated one from the Alexandria database", "space_group": "Pnma", "cell": {"a": 7.794, "b": 3.916, "c": 16.533}, "sites": [["La", "4c", 0.1229, 0.25, 0.0821], ["La", "4c", 0.1327, 0.25, 0.7455], ["Sn", "4c", 0.1204, 0.25, 0.4279], ["O", "4c", 0.2858, 0.25, 0.3287], ["O", "4c", 0.3486, 0.25, 0.4961], ["O", "4c", 0.3902, 0.25, 0.6725], ["O", "4c", 0.4097, 0.25, 0.9682], ["O", "4c", 0.4132, 0.25, 0.1513]]}}, "values": {"formation_energy_eV_per_atom": -3.031, "energy_above_hull_meV_per_atom": 54, "cohesive_energy_eV_per_atom": 6.2, "band_gap_eV": 3.48, "gap_is_direct": false, "least_direct_gap_eV": 3.5, "density_g_per_cm3": 6.39, "volume_Å3_per_atom": 15.47, "magnetic_order": "none", "formation_energy_with_spin_orbit_eV_per_atom": -3.029, "band_gap_with_spin_orbit_eV": 3.48, "least_direct_gap_with_spin_orbit_eV": 3.5, "dimensions_of_bonding": 3, "is_polar": false, "nearest_neighbours_Å": {"Sn–O": 2.05, "La–O": 2.31}, "neighbours": {"La1": "8 O (6 at 2.43 to 2.51 and 2 at 2.96 to 2.98 Å)", "La2": "6 O at 2.31 to 2.52 Å [LaO₆ octahedron, angles 77 to 105°]", "Sn": "6 O (5 at 2.05 to 2.07 and 1 at 2.34 Å)", "O1": "1 Sn at 2.07 Å and 3 La (2 at 2.49 and 1 at 2.98 Å)", "O2 and O5": "1 Sn at 2.05 to 2.07 Å and 3 La at 2.43 to 2.52 Å", "O3": "4 La (1 at 2.31, 1 at 2.33 and 2 at 2.44 Å)", "O4": "3 Sn (2 at 2.06 and 1 at 2.34 Å, the nearest two 142° apart) and 1 La at 2.96 Å"}, "shortest_distances_of_other_pairs_Å": {"Sn–Sn": 3.56, "La–Sn": 3.78, "La–La": 3.81}, "lowest_mixture_of_other_formulas": [{"formula": "La2Sn2O7", "space_group": "Fd-3m", "share_of_atoms": 0.688, "formation_energy_eV_per_atom": -2.813, "structure_is_from": "the Materials Project"}, {"formula": "La2O3", "space_group": "P-3m1", "share_of_atoms": 0.312, "formation_energy_eV_per_atom": -3.683, "structure_is_from": "the Materials Project"}], "energy_above_that_mixture_meV_per_atom": 54}, "notes_on_the_results": {"notes": ["Through its 8 O, La1 shares edges with 8 La and 4 Sn. Through its 6 O, La2 shares edges with 6 La, and corners with 2 La (La–O–La 113°) and 4 Sn. Through its 6 O, Sn shares edges with 4 La and 2 Sn, and corners with 4 La and 2 Sn (Sn–O–Sn 142°).", "No moments survive from a start with parallel spins.", "The band gap is indirect, from a point near k = (0.46, 0.08, 0) to Γ. The least direct gap lies at Γ. Here k is in the reciprocal axes of the conventional cell."]}, "run_times": {"relaxation_and_ground_state": ["The learned potential PET-MAD, first guess at the structure, which DFT may not use (32 atoms): 16 s on 4 vCPUs (AMD EPYC).", "r²SCAN single point, 2 runs (32 atoms): 13 s (12 k-points) and 34 s (20 k-points, spin-polarised) on 4 vCPUs (AMD EPYC).", "r²SCAN single point (32 atoms, 80 k-points): 16 s on 16 vCPUs (AMD EPYC).", "r²SCAN relaxation (32 atoms, 20 k-points, 6 steps): 11 s on 16 vCPUs (AMD EPYC).", "r²SCAN single point with band energies, 3 runs (32 atoms, 20 k-points): from 12 s (bands at 10 k-points) to 23 s (bands at 45 k-points) on 16 vCPUs (AMD EPYC), summing to 48 s.", "r²SCAN single point with band energies, 2 runs (32 atoms, 20 k-points): 12 s (bands at 4 k-points) and 14 s (bands at 6 k-points) on 4 vCPUs (AMD EPYC).", "r²SCAN+SOC single point with band energies (32 atoms, 12 k-points, bands at 14 k-points): 32 s on 16 vCPUs (AMD EPYC).", "Together these used 34 vCPU-minutes."]}}